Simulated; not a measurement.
{"formula": "Lu2CuGe4O12", "space_group": "P-1", "property": "relaxed structure and formation energy", "method": {"name": "r²SCAN+U (U = 3 eV on Cu)", "program": "dft", "known_error": "On oxides, oxysalts and halides of mono- and divalent Cu in our tests, each left out of the fit of its elements' energies, it missed measured formation enthalpies by 0.02 eV per atom on average. Its competing phases and elements may have used any of our builds. Put on one zero, their energies agreed within 0.13 meV per atom in nine of ten, but about one magnetic run in fifty ended in another state."}, "notes": ["A learned potential took the relaxation's first steps, and DFT finished it. No distortion of lower symmetry was looked for, except any that an order of spins or orbitals brings, so the crystal may be unstable against one.", "The hull is built from a list of measured and predicted phases of these elements, in the same method. Most of those were relaxed by a learned potential and then loosely by DFT, which in a few left the potential's cell as it was.", "The energies of the metals with a U, and of O₂, F₂ and Cl₂, each have a shift that is fitted to measured formation enthalpies.", "A label such as Ge1 counts that element's sites, in the structure's order.", "Our list of phases has no other structure of this formula, so none was compared.", "The relaxed crystal is itself among the listed phases, one from the Materials Project.", "In our tests on ten oxides and oxychlorides of divalent Cu, the gap in r²SCAN with a U missed measured ones by 0.4 eV on average, and was from 1.0 too narrow to 0.4 too wide.", "r²SCAN+U can choose the wrong magnetic order, or give one to a crystal that really has none."], "caution": "Some of these results are doubtful; see the notes after them.", "structure": {"cell": {"a": 4.928, "b": 7.091, "c": 7.817, "alpha": 66.69, "beta": 87.38, "gamma": 77.64}, "sites": [["Lu", "2i", 0.0455, 0.769, 0.4528], ["Cu", "1a", 0, 0, 0], ["Ge", "2i", 0.4189, 0.3806, 0.792], ["Ge", "2i", 0.4608, 0.1632, 0.2254], ["O", "2i", 0.2154, 0.4248, 0.6003], ["O", "2i", 0.224, 0.0653, 0.3913], ["O", "2i", 0.2487, 0.013, 0.795], ["O", "2i", 0.2535, 0.7743, 0.1964], ["O", "2i", 0.2673, 0.2994, 0.0101], ["O", "2i", 0.4075, 0.6573, 0.7127]], "relaxed_in": "r²SCAN+U (U = 3 eV on Cu)", "before_relaxation": {"source": "a calculated one from the Materials Project", "space_group": "P-1", "cell": {"a": 4.978, "b": 7.147, "c": 7.925, "alpha": 66.12, "beta": 86.96, "gamma": 77.55}, "sites": [["Lu", "2i", 0.0382, 0.7707, 0.451], ["Cu", "1a", 0, 0, 0], ["Ge", "2i", 0.4195, 0.3794, 0.7914], ["Ge", "2i", 0.4553, 0.1637, 0.2247], ["O", "2i", 0.2087, 0.4296, 0.6023], ["O", "2i", 0.2197, 0.0641, 0.393], ["O", "2i", 0.2482, 0.0117, 0.7922], ["O", "2i", 0.2541, 0.7775, 0.2005], ["O", "2i", 0.2641, 0.2926, 0.0089], ["O", "2i", 0.418, 0.6551, 0.7139]]}}, "values": {"formation_energy_eV_per_atom": -2.362, "energy_above_hull_meV_per_atom": 25, "band_gap_eV": 2.63, "gap_is_direct": false, "least_direct_gap_eV": 2.83, "density_g_per_cm3": 6.08, "volume_Å3_per_atom": 12.89, "magnetic_order": "ferromagnetic", "kind_of_order_is_decided_in_this_method": false, "net_moment_μB_per_formula_unit": 1.0, "dimensions_of_bonding": 3, "is_polar": false, "nearest_neighbours_Å": {"Ge–O": 1.73, "Cu–O": 1.96, "Lu–O": 2.2}, "neighbours": {"Lu": "7 O at 2.20 to 2.53 Å", "Cu": "6 O (4 at 1.96 and 2 at 2.76 Å) [CuO₄ square, angles 84 to 96°]", "Ge1 and Ge2": "4 O at 1.73 to 1.80 Å [GeO₄ tetrahedron, angles 91 to 118°]", "O1 and O2": "1 Ge at 1.73 to 1.74 Å and 2 Lu at 2.22 to 2.32 Å", "O3 and O4": "1 Ge at 1.73 Å, 1 Cu at 1.96 Å (Ge–O–Cu 132 to 136°) and 1 Lu at 2.20 to 2.27 Å", "O5": "2 Ge at 1.76 and 1.77 Å (124° apart) and 1 Cu at 2.76 Å", "O6": "2 Ge at 1.77 and 1.80 Å (141° apart) and 1 Lu at 2.53 Å"}, "shortest_distances_of_other_pairs_Å": {"Ge–Ge": 3.11, "Lu–Ge": 3.24, "Lu–Cu": 3.25, "Cu–Ge": 3.37, "Lu–Lu": 3.57}, "lowest_mixture_of_other_formulas": [{"formula": "Lu2Ge2O7", "space_group": "Fd-3m", "share_of_atoms": 0.579, "formation_energy_eV_per_atom": -2.93, "structure_is_by_analogy": true}, {"formula": "GeO2", "space_group": "P4_2/mnm", "share_of_atoms": 0.316, "formation_energy_eV_per_atom": -1.917, "structure_is_from": "the Materials Project"}, {"formula": "CuO", "space_group": "C2/c", "share_of_atoms": 0.105, "formation_energy_eV_per_atom": -0.813, "structure_is_from": "the Materials Project"}], "energy_above_that_mixture_meV_per_atom": 25}, "notes_on_the_results": {"notes": ["Another state ties with parallel spins, which are shown by convention.", "The lowest orders that were compared lie within 1 meV per magnetic atom of each other, so in this method the crystal would order only below about 10 K, if at all, unless other pairs of spins couple more strongly.", "Through its 7 O, Lu shares edges with 2 Lu, 1 Cu and 1 Ge, and corners with 6 Ge. Through its 6 O, Cu shares edges with 2 Lu, and corners with 8 Ge. Through its 4 O, Ge1 shares an edge with 1 Lu, and corners with 2 Lu, 2 Cu and 2 Ge (Ge–O–Ge 124 to 141°). Through its 4 O, Ge2 shares corners with 4 Lu, 2 Cu and 2 Ge (Ge–O–Ge 124 to 141°).", "The formation energy is relative to hcp Lu (ferromagnetic in r²SCAN, unlike the real metal; the moments lower that metal by about 25 meV per Lu atom), Cu's fitted energy, diamond Ge and O₂'s fitted energy.", "The Lu₂Ge₂O₇ in the mixture lies 18 meV per atom below a measured form, which is in space group P4_12_12 (COD 1563634).", "The magnetic order is undecided, since the lowest states are too close to rank with confidence.", "The gap depends on the order: in r²SCAN+U and on the same k-points, another state, with opposed spins and no net moment, has a gap that is 0.11 eV wider.", "Occupations of the d shells' natural orbitals, out of 1 for each spin, with U = 3 eV on Cu: Cu, majority 1.00 × 3, 0.99 × 2 and minority 1.00 × 3, 0.98, 0.30.", "The electrons with a U may settle in several states, and this is the lowest that a search found in this cell.", "The band gap runs from the top of the valence bands at a point near k = (−0.44, 0.25, 0.62) in the majority spin to the bottom of the conduction bands at the zone-boundary point k = (0.5, 0, 0) in the other. The least direct gap within one spin lies at a point near k = (−0.12, 0.11, 0.45). Here k is in the reciprocal axes of the conventional cell."]}, "run_times": {"relaxation_and_ground_state": ["The learned potential PET-MAD, first guess at the structure, which DFT may not use (19 atoms): 14 s on 4 vCPUs (Intel Xeon).", "r²SCAN+U single point, 18 runs (spin-polarised): from 9 s (19 atoms, 36 k-points, light settings) to 1.9 min (19 atoms, 160 k-points) on 16 vCPUs (Intel Xeon), summing to 7.5 min.", "r²SCAN+U single point, 3 runs (19 atoms, light settings): from 19 s (36 k-points) to 27 s (24 k-points, spin-polarised) on 4 vCPUs (Intel Xeon), summing to 70 s.", "r²SCAN+U search for the lowest filling of the orbitals, 2 runs (19 atoms, 12 k-points, spin-polarised, light settings): 32 to 35 s each on 4 vCPUs (Intel Xeon).", "r²SCAN+U relaxation (19 atoms, 45 k-points, spin-polarised, 6 steps): 36 s on 16 vCPUs (Intel Xeon).", "r²SCAN+U single point with band energies, 3 runs (19 atoms, 160 k-points, spin-polarised): from 40 s (bands at 75 k-points) to 83 s (bands at 160 k-points) on 16 vCPUs (Intel Xeon), summing to 2.9 min.", "Together these used 3.1 vCPU-hours."]}}